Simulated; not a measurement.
{"formula": "Eu3UO7", "space_group": "P-1", "property": "relaxed structure and formation energy", "method": {"name": "r²SCAN", "program": "dft", "known_error": "On compounds of Pa to Cm in our tests, with or without rVV10, it missed over 50 measured formation enthalpies by 0.07 to 0.08 eV per atom and 147 volumes by 2.2% on average. Its competing phases and elements may have used any of our builds. Put on one zero, their energies agreed within 0.13 meV per atom in nine of ten, but about one magnetic run in fifty ended in another state."}, "notes": ["A learned potential took the relaxation's first steps, and DFT finished it. No distortion of lower symmetry was looked for, except any that an order of spins or orbitals brings, so the crystal may be unstable against one.", "The values with spin–orbit coupling rest on a further run, with no atom moved and the spins started along c. All the others leave it out. With Pa to Cm we haven't tested the coupling's effect on the formation energy against measurement, and it can differ much between functionals and between programs.", "The hull is built from a list of measured and predicted phases of these elements, in the same method. Most of those were relaxed by a learned potential and then loosely by DFT, which in a few left the potential's cell as it was.", "In our tests the cohesive energies of Th to Cm missed by up to 1 eV per atom.", "The states at the Fermi level are averaged over about 0.1 eV.", "A label such as Eu1 counts that element's sites, in the structure's order.", "Our list of phases has no other structure of this formula, so none was compared.", "r²SCAN can make the volume of a compound of divalent Eu 5% too small. It also binds trivalent Eu too weakly, by about 0.6 eV for each Eu atom beyond its usual error, in our test against measurement.", "Uranium has no stable isotope, so this crystal is radioactive.", "r²SCAN can choose the wrong magnetic order in a metal."], "caution": "Some of these results are doubtful; see the notes after them.", "values": {"formation_energy_eV_per_atom": -3.405, "energy_above_hull_meV_per_atom": 0, "cohesive_energy_eV_per_atom": 6.31, "band_gap_eV": 0.0, "states_at_fermi_level_per_eV_per_atom": 0.95, "unenhanced_sommerfeld_coefficient_mJ_per_K2_per_mol_of_atoms": 2.24, "density_g_per_cm3": 8.04, "volume_Å3_per_atom": 15.14, "magnetic_order": "ferromagnetic", "kind_of_order_is_decided_in_this_method": false, "net_moment_μB_per_formula_unit": 19.0, "formation_energy_with_spin_orbit_eV_per_atom": -3.443, "band_gap_with_spin_orbit_eV": 0.0, "states_at_fermi_level_with_spin_orbit_per_eV_per_atom": 0.97, "dimensions_of_bonding": 3, "is_polar": false, "nearest_neighbours_Å": {"U–O": 1.98, "Eu–O": 2.24}, "neighbours": {"Eu1": "7 O at 2.24 to 2.54 Å", "Eu2": "7 O at 2.35 to 2.67 Å", "Eu3": "8 O at 2.29 to 2.99 Å [distorted EuO₈ cube]", "U1 and U2": "6 O at 1.98 to 2.21 Å [UO₆ octahedron, uneven bonds, angles 81 to 99°]", "O1, O2 and O5": "1 U at 2.02 to 2.09 Å and 3 Eu at 2.40 to 2.78 Å", "O3": "2 U at 2.18 and 2.21 Å (131° apart) and 2 Eu at 2.46 and 2.70 Å", "O4": "1 U at 1.98 Å and 3 Eu (1 at 2.45, 1 at 2.67 and 1 at 2.99 Å)", "O6": "4 Eu at 2.25 to 2.39 Å", "O7": "4 Eu (1 at 2.24, 1 at 2.29 and 2 at 2.35 Å)"}, "shortest_distances_of_other_pairs_Å": {"Eu–Eu": 3.66, "Eu–U": 3.67, "U–U": 3.99}, "lowest_mixture_of_other_formulas": [{"formula": "Eu6UO12", "space_group": "R-3", "share_of_atoms": 0.628, "formation_energy_eV_per_atom": -3.286, "structure_is_by_analogy": true}, {"formula": "Eu5U5O19", "space_group": "P1", "share_of_atoms": 0.24, "formation_energy_eV_per_atom": -3.6, "structure_is_by_analogy": true}, {"formula": "Eu2UO5", "space_group": "C2/c", "share_of_atoms": 0.132, "formation_energy_eV_per_atom": -3.51, "structure_is_by_analogy": true}], "energy_above_that_mixture_meV_per_atom": -15}, "structure": {"cell": {"a": 6.614, "b": 6.685, "c": 7.979, "alpha": 89.71, "beta": 72.68, "gamma": 81.72}, "sites": [["Eu", "2i", 0.004, 0.5371, 0.2481], ["Eu", "2i", 0.465, 0.2776, 0.3807], ["Eu", "2i", 0.4821, 0.2642, 0.8863], ["U", "1a", 0, 0, 0], ["U", "1b", 0, 0, 0.5], ["O", "2i", 0.063, 0.2854, 0.0168], ["O", "2i", 0.0699, 0.2909, 0.453], ["O", "2i", 0.0957, 0.8823, 0.2249], ["O", "2i", 0.3101, 0.9323, 0.472], ["O", "2i", 0.33, 0.9369, 0.8795], ["O", "2i", 0.3551, 0.4367, 0.666], ["O", "2i", 0.361, 0.4491, 0.1556]], "relaxed_in": "r²SCAN", "before_relaxation": {"source": "a guess, made by putting other elements into another crystal's structure, and relaxing or resizing it with learned potentials", "space_group": "P-1", "cell": {"a": 6.621, "b": 6.671, "c": 7.958, "alpha": 89.71, "beta": 72.71, "gamma": 81.75}, "sites": [["Eu", "2i", 0.0048, 0.5376, 0.2474], ["Eu", "2i", 0.4657, 0.2772, 0.3803], ["Eu", "2i", 0.4819, 0.2622, 0.8869], ["U", "1a", 0, 0, 0], ["U", "1b", 0, 0, 0.5], ["O", "2i", 0.0657, 0.2858, 0.0163], ["O", "2i", 0.0712, 0.2905, 0.4521], ["O", "2i", 0.0964, 0.8837, 0.2254], ["O", "2i", 0.3105, 0.931, 0.4749], ["O", "2i", 0.3323, 0.9354, 0.8797], ["O", "2i", 0.3536, 0.437, 0.6659], ["O", "2i", 0.3608, 0.4505, 0.1566]]}}, "notes_on_the_results": {"notes": ["Through its 7 O, Eu1 shares edges with 7 Eu and 2 U, and corners with 1 Eu and 2 U. Through its 7 O, Eu2 shares edges with 8 Eu and 1 U, and corners with 1 Eu and 2 U. Through its 8 O, Eu3 shares edges with 9 Eu and 3 U. Through its 6 O, each U shares edges with 6 Eu, and corners with 4 Eu and 2 U (U–O–U 131°).", "The formation energy is relative to distorted bcc Eu (antiferromagnetic in r²SCAN), α-U and O₂ molecules.", "The relaxed crystal is itself among the listed phases, one built by analogy with a form of Sm₃NbO₇.", "Its Eu has a moment of about 6 μB, which marks it as trivalent, or nearly so. The real trivalent ion has no moment in its ground state, since its orbital moment, which is left out here, cancels its spin. r²SCAN also puts its one empty majority-spin 4f level at or just above the Fermi level, which closes any real gap or makes it far too narrow.", "The magnetic order is undecided, since the lowest states are too close to rank with confidence.", "Any gap is under 0.05 eV. Its Fermi level lies about 0.1 eV above a gap of about 0.3 eV, with 2 electrons between them for every 22 atoms. r²SCAN puts europium's filled 4f states too high, which often closes a gap, and then makes its magnetic order unreliable. In that functional the crystal's electrons nearly fill whole bands, so the real one may well be a semiconductor."]}, "run_times": {"relaxation_and_ground_state": ["The learned potential PET-OMat, first guess at the structure, which DFT may not use (22 atoms): 12 s on 4 vCPUs (AMD EPYC).", "r²SCAN single point, 45 runs (spin-polarised): from 23 s (22 atoms, 36 k-points) to 5.1 min (88 atoms, 32 k-points, light settings) on 16 vCPUs (Intel Xeon), summing to 69 min.", "r²SCAN relaxation, 2 runs (spin-polarised): 14 min (22 atoms, 120 k-points, 7 steps) and 25 min (44 atoms, 72 k-points, 6 steps) on 16 vCPUs (Intel Xeon).", "r²SCAN single point with band energies, 3 runs (22 atoms, 320 k-points, spin-polarised): from 2.0 min (bands at 61 k-points) to 2.8 min (bands at 192 k-points) on 16 vCPUs (Intel Xeon), summing to 7.6 min.", "r²SCAN single point with density of states (22 atoms, 75 k-points, 600-point k-mesh for the density of states, spin-polarised): 98 s on 16 vCPUs (Intel Xeon).", "r²SCAN+SOC single point with density of states (22 atoms, 75 k-points, 600-point k-mesh for the density of states): 7.9 min on 16 vCPUs (Intel Xeon).", "Together these used 33 vCPU-hours."]}}